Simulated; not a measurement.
{"formula": "Pb2MnO4", "space_group": "P-42_1c", "property": "relaxed structure and ground state", "method": {"name": "r²SCAN+D3", "program": "dft", "in_general": "The crystal is relaxed with density functional theory in a plane-wave PAW code, using r²SCAN+D3, with spin. That is r²SCAN, a meta-GGA functional, with the D3(BJ) correction for dispersion forces. DFT starts from a learned potential's guess (PET-MAD or PET-OMat) where that lies near the starting structure, and from the starting structure too where the guess goes far. A few collinear magnetic orders are tried wherever a moment survives, and the relaxation keeps the starting symmetry unless such an order lowers it. All this is at 0 K, for perfectly ordered crystals, without zero-point energy, spin–orbit coupling or a Hubbard U. D3 adds an attraction between pairs of atoms, whose strength goes by their elements and their numbers of neighbours. It is used with Becke–Johnson damping and without its three-body term. D4 has one, but its pair terms differ too, since they depend on charges and have other fitted numbers. In the binding between layers, chains or molecules, that difference outweighed the triples in about half of 38 crystals that we compared. For some elements the pairs' strength can change abruptly with the number of neighbours, which put steps of up to 75 meV per atom in the energies of their measured crystals as we scaled the cells. Such steps turned up with Cr, Mn, Fe, Co, Ni, Ge, Mo, Tc, Ru, Pd, In, Sn, W, Re, Tl and Pb, though seldom with some of them.", "caveats": ["Spin–orbit coupling, which is left out, may narrow this gap. In our tests on 186 insulators with lead, pooled over methods from PBE and r²SCAN to hybrids and G₀W₀, it took 0.3 eV off the gap in the median, and up to 1.4."]}, "notes": ["The dispersion term of r²SCAN+D3 can change abruptly with an atom's number of neighbours. As we scaled measured crystals' cells, this put steps of up to 75 meV per atom in the energies of some with Mn, and of up to 6 meV per atom in the energies of some with Pb. We didn't check this crystal or its elements' references for such a step. One could make its cell and energy wrong."], "caution": "Some of these results are doubtful; see the notes after them.", "structure": {"cell": {"a": 12.792, "c": 5.113}, "sites": [["Pb", "8e", 0.005, 0.3309, 0.2058], ["Pb", "8e", 0.0779, 0.1227, 0.7564], ["Mn", "8e", 0.1951, 0.772, 0.7611], ["O", "8e", 0.0595, 0.7722, 0.8981], ["O", "8e", 0.0866, 0.1869, 0.3433], ["O", "8e", 0.1427, 0.7217, 0.4346], ["O", "8e", 0.1746, 0.2576, 0.9252]], "relaxed_in": "r²SCAN+D3", "starting_structure": "a measured one from the Crystallography Open Database", "before_relaxation": {"space_group": "P-42_1c", "cell": {"a": 12.773, "c": 5.142}, "sites": [["Pb", "8e", 0.007, 0.3308, 0.2039], ["Pb", "8e", 0.0776, 0.1221, 0.7563], ["Mn", "8e", 0.1959, 0.7719, 0.7633], ["O", "8e", 0.055, 0.772, 0.928], ["O", "8e", 0.082, 0.186, 0.38], ["O", "8e", 0.138, 0.713, 0.445], ["O", "8e", 0.165, 0.251, 0.945]]}}, "values": {"volume_Å3_per_atom": 14.94, "density_g_per_cm3": 8.47, "formation_energy_eV_per_atom": -1.64, "band_gap_eV": 1.76, "least_direct_gap_eV": 1.87, "magnetic_order": "antiferromagnetic", "net_spin_moment_μB_per_formula_unit": 0.0, "largest_atomic_spin_moment_μB": 2.45}, "measured": ["Measured at an unlisted temperature: a = 12.773 Å and c = 5.142 Å (Teichert and Müller-Buschbaum, Zeitschrift für anorganische und allgemeine Chemie, 1991; COD 2002499). The relaxed volume is 0.3% smaller. In the measured cell, the relaxed fractional coordinates put every atom within 0.20 Å of its measured place. One Pb atom's 3 nearest O in the measured crystal lie at a mean of 2.22 Å, and in the relaxed one the same atoms lie at a mean of 2.30 Å. One Mn atom's 6 nearest O in the measured crystal lie at a mean of 1.97 Å, and in the relaxed one the same atoms lie at a mean of 1.90 Å. Either the calculation or the measurement may be at fault, since published coordinates are often much less sure than the cell."], "notes_on_the_results": {"notes": ["Relaxed Pb₂MnO₄: space group P-42_1c, 56 atoms in the primitive cell, 14.94 Å³ per atom, 8.47 g/cm³", "Neighbours: Pb1 has 4 O (3 at 2.21 to 2.32 and 1 at 2.76 Å) [PbO₄, all to one side, with angles of 61 to 143°; 2 more O at 3.23 to 3.24 Å]. Pb2 has 5 O (3 at 2.27 to 2.33 and 2 at 2.73 to 2.75 Å) [2 more O at 3.06 to 3.11 Å]. Mn has 6 O at 1.87 to 1.93 Å [MnO₆ octahedron, angles 81 to 100°]. O1 has 1 Mn at 1.87 Å and 3 Pb (1 at 2.21, 1 at 2.33 and 1 at 2.73 Å). O2 has 1 Mn at 1.89 Å and 2 Pb at 2.23 and 2.27 Å. O3 and O4 have 2 Mn at 1.91 to 1.93 Å (98 to 99° apart) and 2 Pb (1 at 2.29 to 2.32 and 1 at 2.75 to 2.76 Å). The shortest Mn–Mn distance is 2.91 Å, Pb–Mn 3.26 Å and Pb–Pb 3.62 Å.", "DFT ends in this structure both from the starting structure and from a learned potential's guess.", "Formation energy: −1.640 eV per atom, from fcc Pb (space group Fm-3m), antiferromagnetic δ-Mn (space group Im-3m, not its usual form) and O₂ molecules.", "Magnetism: undecided, since the lowest states are too close to rank with confidence. One has a net moment of 0.7 μB per formula unit, and the results here are for another, which is antiferromagnetic, with no net moment. Spins are opposed in all of the Mn–Mn pairs at 2.91 Å. The spins form alternating (001) layers, 2.6 Å apart. The moments within atomic spheres, whose radii are about 0.4 of each atom's shortest bond and so grow with it, are Mn ±2.45 μB.", "This is the lowest state found from 29 collinear starts. On the structure relaxed from parallel spins, rougher runs with fewer k-points give the states these energies in meV per Mn, by the share of Mn–Mn pairs that are opposed: none at 2.91 Å and half at 5.95 Å, −3.1; half at 2.91 Å and half at 5.95 Å, −3.0; 1/4 at 2.91 Å and half at 5.95 Å, −2.8; half at 2.91 Å and 3/4 at 5.95 Å, −2.6; all at 2.91 Å and half at 5.95 Å, −2.3; this order (all at 2.91 Å and all at 5.95 Å), −2.2; parallel, 0. With each relaxed and with the full k-points, this state lies 3.0 meV per Mn below parallel spins. The order that is lowest in the list has no final run to set against this one, so the pattern of the opposed spins is in doubt. The list leaves out further states, from −2.6 up.", "Band gap (r²SCAN+D3): 1.76 eV, indirect, from Γ to a point near k = (0, 0, 0.39). The least direct gap is 1.87 eV, at a point near k = (0, 0, 0.34). Spin–orbit coupling, which is left out, may narrow this gap. In our tests on 186 insulators with lead, pooled over methods from PBE and r²SCAN to hybrids and G₀W₀, it took 0.3 eV off the gap in the median, and up to 1.4. Here k is in the reciprocal axes of the conventional cell."], "on_the_method": {"caveats": ["The order that is lowest in the list has no final run to set against this one, so the pattern of the opposed spins is in doubt."]}}, "run_times": {"this_calculation": ["The learned potential PET-OMat, first guess at the structure, which DFT may not use (56 atoms): 12 s on 4 vCPUs (AMD EPYC).", "r²SCAN+D3 single point, 32 runs (spin-polarised): from 18 s (56 atoms, 8 k-points, light settings) to 1.7 min (56 atoms, 40 k-points) on 16 vCPUs, summing to 18 min.", "r²SCAN+D3 single point, 2 runs (56 atoms, 8 k-points, light settings): 53 s and 91 s (spin-polarised) on 4 vCPUs (Intel Xeon).", "r²SCAN+D3 relaxation, 4 runs (56 atoms, 12 k-points, spin-polarised): from 72 s (6 steps) to 2.9 min (5 steps) on 16 vCPUs, summing to 7.0 min.", "r²SCAN+D3 single point with band energies, 3 runs (56 atoms, 40 k-points, spin-polarised): from 1.8 min (bands at 18 k-points) to 2.9 min (bands at 51 k-points) on 16 vCPUs, summing to 7.3 min.", "s-dftd3, D3 dispersion energies at several volumes (56 atoms): 1 s on 4 vCPUs (Intel Xeon).", "Together these used 8.8 vCPU-hours."]}}